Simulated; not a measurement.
{"formula": "Ti6Mn5Fe", "space_group": "Immm", "property": "electric field gradients and quadrupole couplings", "method": {"name": "r²SCAN", "program": "dft", "known_error": "In our tests on 74 crystals, none a known magnet or with a U, 83 quadrupole couplings lay typically 10% from the measured ones, but small ones can be far off, and in four salts with nearly degenerate d orbitals Fe's Mössbauer splittings were mostly 1.6 to 3 times too large."}, "notes": ["The gradients are for atoms at rest. Vzz is the tensor's principal value of largest size. A coupling is the size of eQVzz/h, for the isotope's tabulated quadrupole moment Q (Stone, IAEA, INDC(NDS)-0833, 2021). A site's number counts its element's sites in the structure's order.", "The gradients are those of the magnetic state, whose order, uneven filling of the orbitals or slight distortion can give a site a gradient or an asymmetry that the structure's symmetry forbids. Where it makes a site's atoms differ, the largest is given. An NQR line leaves out the hyperfine field of that order, which would split it.", "The remaining notes are on the crystal's structure and ground state.", "r²SCAN puts the magnetic metals Cr, Fe and Co too low in energy beside many of their compounds, so one that has been made can seem unstable, most of all where that element is among its competing phases.", "r²SCAN can give a metal moments that are too large, or that the real one lacks, and can choose the wrong order."], "caution": "Some of these results are doubtful; see the notes after them.", "structure": {"cell": {"a": 4.254, "b": 6.063, "c": 12.798}, "sites": [["Ti", "4g", 0, 0.257, 0], ["Ti", "8l", 0, 0.2465, 0.3338], ["Mn", "2b", 0, 0.5, 0.5], ["Mn", "4i", 0, 0, 0.1644], ["Mn", "4j", 0.5, 0, 0.3305], ["Fe", "2c", 0.5, 0.5, 0]], "relaxed_in": "r²SCAN", "starting_structure": "a calculated one from the Alexandria database"}, "values": {"sites": {"Ti1": {"Vzz_1e21_V_per_m2": -0.05, "asymmetry": 0.27, "isotope": "49Ti", "quadrupole_coupling_size_MHz": 0.301, "highest_NQR_line_MHz": 0.064}, "Ti2": {"Vzz_1e21_V_per_m2": 0.18, "asymmetry": 0.64, "isotope": "49Ti", "quadrupole_coupling_size_MHz": 1.08, "highest_NQR_line_MHz": 0.221}, "Mn1": {"Vzz_1e21_V_per_m2": -0.29, "asymmetry": 0.82, "Vzz_axis": "along c", "isotope": "55Mn", "quadrupole_coupling_size_MHz": 2.3, "highest_NQR_line_MHz": 0.626}, "Mn2": {"Vzz_1e21_V_per_m2": -0.08, "asymmetry": 0.87, "Vzz_axis": "along c", "isotope": "55Mn", "quadrupole_coupling_size_MHz": 0.6, "highest_NQR_line_MHz": 0.162}, "Mn3": {"Vzz_1e21_V_per_m2": 0.19, "asymmetry": 0.28, "Vzz_axis": "along c", "isotope": "55Mn", "quadrupole_coupling_size_MHz": 1.48, "highest_NQR_line_MHz": 0.438}, "Fe": {"Vzz_1e21_V_per_m2": -0.13, "asymmetry": 0.16}}}, "ground_state": {"method": "r²SCAN", "program": "dft", "energy_above_hull_meV_per_atom": 6, "magnetic_order": "ferrimagnetic"}, "notes_on_the_results": {"notes": ["At Mn1, a coarser mesh of k-points changes the gradient by 10%.", "At Mn2, a coarser mesh of k-points changes the gradient by 39%.", "At Mn3, a coarser mesh of k-points changes the gradient by 16%.", "By Löwdin's projections, Mn1's d orbitals hold 5.88 electrons, and dxy + dx²−y² − (dxz + dyz)/2 − dz² is +0.02, with z along the axis of Vzz; Mn2's d orbitals hold 5.91 electrons, and dxy + dx²−y² − (dxz + dyz)/2 − dz² is 0.00, with z along the axis of Vzz; Mn3's d orbitals hold 5.97 electrons, and dxy + dx²−y² − (dxz + dyz)/2 − dz² is +0.01, with z along the axis of Vzz. These counts move charge from anions to cations, so they compare only between sites with like neighbours, and to about 0.03 electron. A positive imbalance makes Vzz more positive, but uneven p orbitals, which aren't counted, often outweigh it.", "At Ti1, Ti2 and Fe, a coarser mesh of k-points may change the gradient by up to a quarter, or by 0.04 × 10²¹ V/m² where it is small.", "Where the asymmetry is near 1, Vzz's sign and axis say little."]}, "run_times": {"this_property": ["r²SCAN single point with electric field gradients, 2 runs (12 atoms, spin-polarised): 41 s (540 k-points) and 92 s (1,125 k-points) on 16 vCPUs (AMD EPYC).", "r²SCAN single point (12 atoms, 540 k-points, spin-polarised): 71 s on 16 vCPUs (AMD EPYC).", "Together these used 54 vCPU-minutes."]}}